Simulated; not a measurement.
{"formula": "K2PtCl6", "space_group": "Fm-3m", "property": "point defect", "of": {"defect": "F on Cl's site"}, "method": {"name": "HSE06 supercell at one k-point, with the atoms held where r²SCAN+rVV10 left them after a search in PBEsol, and corrected for its size", "program": "VASP 6.6.1, with our DFT code for the band gap and the permittivities, and pydefect 0.10.1 for the correction"}, "notes": ["Charges from +2 to −2 were calculated, in a supercell of 54 atoms whose images lie 11.8 Å apart. There, at one mean-value k-point, away from Γ, VASP relaxed 16 defect structures with PBEsol, and then, with r²SCAN+rVV10, the best at each charge that the defect held. A relaxation stops, often at its first step in the second functional, once it is predicted to gain under 4 meV more in the first or 8 meV in the second, and that gain is counted. One that runs out of steps may have up to 50 meV left. The size correction (after Kumagai and Oba) uses a static permittivity of 6.7.", "An electron that might trap itself beside it wasn't sought.", "The remaining notes are on the crystal's structure and ground state.", "In our tests on compounds of Rh, Ir, Pd, Pt or Au with oxygen or a halogen, the gap in r²SCAN+rVV10 was typically 30 to 50% narrower than HSE06's, which may itself be too wide.", "With spin–orbit coupling a gap in r²SCAN+rVV10 is usually too narrow, so it needn't be nearer the real one than the gap without."], "caution": "Some of these results are doubtful; see the notes after them.", "values": {"stable_charges": null, "transition_levels": null}, "structure": {"cell": {"a": 9.661}, "sites": [["K", "8c", 0.25, 0.25, 0.25], ["Pt", "4a", 0, 0, 0], ["Cl", "24e", 0.2407, 0, 0]], "relaxed_in": "r²SCAN+rVV10", "starting_structure": "a measured one from the Crystallography Open Database"}, "ground_state": {"method": "r²SCAN+rVV10", "program": "our DFT code", "energy_above_hull_meV_per_atom": 0, "magnetic_order": "none"}, "notes_on_the_results": {"notes": ["VASP then ran HSE06 on two of the defect's structures and on the perfect cell, with the atoms held. Those are the states that were stable in r²SCAN or might become so, and the hybrid hasn't tested any other charge. The valence-band top is the perfect cell's highest level, moved by r²SCAN's step from its k-point to the true top, and the gap of 3.1 eV is HSE06's by our DFT code. These values leave out spin–orbit coupling, which narrows the ground state's gap by 0.13 eV.", "Its levels in HSE06 aren't settled, since the study in r²SCAN, with self-interaction taken out, traps a hole on it, and the hybrid binds it less than that study does, and by under 0.6 eV if at all, on a structure from that study.", "Counting from the valence-band top, the study from r²SCAN+rVV10's energies, in the same gap, has (+1/0) at 0.35 eV. That study's energy at a charge of +1 isn't plain r²SCAN's, whose self-interaction tends to spread a carrier. The trapped hole's energy is taken from its orbital, as calculated in the same structure without that carrier. Not all of that study's levels are settled.", "These further numbers aren't settled. By HSE06's own states, at +1 and 0, (+1/0) lies 0.13 eV inside the valence band, and the charge is 0 throughout the gap. The energy of so spread a hole depends on the cell. At its one k-point, the perfect crystal's highest filled level lies 0.01 eV below the valence-band top, and the hole gains up to 0.10 eV by exchange with itself.", "The remaining notes are on the crystal's structure and ground state.", "An estimate puts this formula's other structure higher. It rests on a stored DFT result in our DFT code's r²SCAN, shifted by a fit to the scale of our DFT code's r²SCAN+rVV10. Only the shift depends on a structure that a learned potential relaxed."], "on_the_method": {"known_error": "This sort of defect wasn't checked systematically, but donors' levels deeper than 0.1 eV were 0.3 eV from measured ones on average, and anion vacancies' 0.5 eV."}}, "run_times": {"this_property": ["Our DFT code, r²SCAN single point, 2 runs (9 atoms): 4 s (4×4×4 k-mesh) and 6 s (6×6×6 k-mesh) on 4 vCPUs (AMD EPYC).", "Our DFT code, r²SCAN single point with band energies, 2 runs (9 atoms, 4×4×4 k-mesh): 5 s (bands at 20 k-points) and 6 s (bands at 3 k-points) on 4 vCPUs (AMD EPYC).", "Our DFT code, HSE06 single point (9 atoms, 4×4×4 k-mesh): 14 s on 16 vCPUs (Intel Xeon).", "Our DFT code, r²SCAN single point with band energies (9 atoms, 5×5×5 k-mesh, bands at 4 k-points): 5 s on 4 vCPUs (Intel Xeon).", "Our DFT code, r²SCAN DFPT Γ-point phonons, permittivity and Born charges with their ground state (9 atoms, 4×4×4 k-mesh, further k-points of its own for the field's response): 19 s on 16 vCPUs (Intel Xeon).", "pydefect, finite-size charge corrections, 18 runs: 2 to 4 s each on 4 vCPUs, summing to 51 s.", "Its runs, timed or not, include those on the perfect crystal, and the semilocal search for the defect's structures."]}}